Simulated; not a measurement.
{"formula": "CsRb2SbCl6", "space_group": "R3", "property": "effective masses", "method": {"name": "r²SCAN+rVV10 without spin–orbit coupling or phonons, as the bare bands' conductivity masses, averaged over each edge's carriers at 300 K", "program": "The DFT code and BoltzTraP2 26.3.1"}, "notes": ["A carrier's mass is the harmonic mean over directions.", "The distance to the next band is the least at one k-point, among the states within 0.1 eV of the edge.", "Spin–orbit coupling on its heavy atoms can change the masses markedly.", "Coordinates of k are in the reciprocal axes of the conventional cell.", "The remaining notes are on the crystal's structure and ground state.", "The gap of a halide in r²SCAN+rVV10 is typically 25 to 35% too narrow, by our tests.", "With spin–orbit coupling a gap in r²SCAN+rVV10 is usually too narrow, so it needn't be nearer the real one than the gap without."], "caution": "Some of these results are doubtful; see the notes after them.", "values": {"electron_mass_mₑ": 6.8, "electron_masses_by_direction_mₑ": {"in the ab plane": 6.8, "along c": 6.9}, "electron_density_of_states_mass_mₑ": 6.9, "effective_density_of_conduction_states_at_300_K_per_cm3": 4.6e+20, "conduction_bottom_at": "zone-boundary point k = (0, 0, 1.5)", "distance_to_the_next_conduction_band_eV": 0.01, "hole_mass_mₑ": 6.6, "hole_masses_by_direction_mₑ": {"in the ab plane": 6.4, "along c": 7.0}, "hole_density_of_states_mass_mₑ": 8.7, "effective_density_of_valence_states_at_300_K_per_cm3": 6.5e+20, "valence_top_at": "zone-boundary point k = (0.5, 0, 0.5)", "distance_to_the_next_valence_band_eV": 1.18}, "structure": {"cell": {"a": 8.091, "c": 19.445}, "sites": [["Cs", "3a", 0, 0, 0], ["Rb", "3a", 0, 0, 0.2185], ["Rb", "3a", 0, 0, 0.7338], ["Sb", "3a", 0, 0, 0.5137], ["Cl", "9b", 0.0084, 0.7518, 0.5968], ["Cl", "9b", 0.0624, 0.3536, 0.1111]], "relaxed_in": "r²SCAN+rVV10", "starting_structure": "a calculated one from the Alexandria database"}, "ground_state": {"method": "r²SCAN+rVV10", "program": "dft", "energy_above_hull_meV_per_atom": 61, "magnetic_order": "none"}, "notes_on_the_results": {"on_the_method": {"known_error": "We have no test on bands as narrow as its electrons' and holes', whose masses depend strongly on the functional, and whose real carriers often hop as small polarons."}}, "run_times": {"this_property": ["r²SCAN+rVV10 single point with band energies (10 atoms, 3×3×3 k-mesh, bands at 30 k-points): 19 s on 4 vCPUs (Intel Xeon).", "r²SCAN+rVV10 single point with band energies, 3 runs (10 atoms, 3×3×3 k-mesh): from 28 s (bands at 215 k-points) to 48 s (bands at 320 k-points) on 16 vCPUs (Intel Xeon), summing to 2.0 min.", "BoltzTraP2, band interpolation and Boltzmann transport (10 atoms, 4 bands, 213 irreducible k-points): 4 s on 4 vCPUs (Intel Xeon).", "Together these used 34 vCPU-minutes."]}}